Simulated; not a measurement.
{"series": "Substitutes for Ga, and its vacancy, at the 90° Shockley partial (Ga core; double period) in GaAs", "what_changes": "the defect", "about": "These values are gathered from the members' own records, and the series may have further members that aren't given here. A pair of members is compared in the methods that have both. The methods disagree on it if two put it in opposite orders, each by more than any stated margin, and it's otherwise too close to tell if one is within that margin. Signs are counted likewise. A percentage is null where the mean size is within the margin. Agreement between methods doesn't show that they're right.", "quantities": [{"quantity": "the binding energy at the best place found, with the Fermi level at mid-gap unless a note says otherwise, in eV (positive for attraction)", "methods_and_checks": ["Plane-wave PAW DFT, on periodic arrays of dislocations 1 to 4 nm apart. r²SCAN relaxed the structures, and the other methods are single points. This kind of calculation missed its small check against measurements. In Si, r²SCAN binds neutral O 44% and neutral B 90% more strongly than measured, and neutral Au 53% more weakly, though measurements average over sites. A weaker check of sites, mostly against images of nitride alloys, passed with 9 of 10: in eight cases in GaN, AlN and diamond (four from one experiment) r²SCAN puts the solute on the observed side of the core, as its size alone would, and in GaN it picks the dislocation that gathers more Al, but not the one that gathers more Mg. Binding energies in other hosts, and the charge levels, are unchecked."], "members": [{"member": "vacancy", "note": "Its charge is +1 at the core and −2 in the perfect crystal. Its record lists doubts.", "r²SCAN": 1.83, "HSE06": 2.12, "dielectric-dependent r²SCAN hybrid": 1.9}, {"member": "Be", "note": "Its charge is +1 at the core and −1 in the perfect crystal. Its record lists doubts.", "HSE06": 0.17, "dielectric-dependent r²SCAN hybrid": 0.15}, {"member": "B", "r²SCAN": 0.46, "HSE06": 0.48, "dielectric-dependent r²SCAN hybrid": 0.48}, {"member": "C", "note": "Its charge is +1 at the core and +1 in the perfect crystal. The guest has left its site and is bonded to Ga, as when it changes places with a neighbour, both at the core and in the perfect crystal. Its record lists doubts.", "r²SCAN": 1.88, "HSE06": 1.94, "dielectric-dependent r²SCAN hybrid": 1.96}, {"member": "Mg", "note": "Its charge is +1 at the core and −1 in the perfect crystal. Its record lists doubts.", "r²SCAN": 0.24, "HSE06": 0.35, "dielectric-dependent r²SCAN hybrid": 0.24}, {"member": "Al", "r²SCAN": 0.03, "HSE06": 0.02, "dielectric-dependent r²SCAN hybrid": 0.03}, {"member": "Si", "note": "Its charge is +1 at the core and +1 in the perfect crystal. Its record lists doubts."}, {"member": "P", "note": "Its charge is +2 at the core and +1 in the perfect crystal. The guest has left its site and is bonded to Ga, as when it changes places with a neighbour, both at the core and in the perfect crystal. Its record lists doubts.", "r²SCAN": 1.65, "HSE06": 1.79, "dielectric-dependent r²SCAN hybrid": 1.73}, {"member": "Ti", "r²SCAN": 0.48, "HSE06": 0.48, "dielectric-dependent r²SCAN hybrid": 0.49}, {"member": "Cr", "note": "Its charge is +1 at the core and −1 in the perfect crystal. Its record lists doubts."}, {"member": "Mn", "note": "Its charge is +1 at the core and −1 in the perfect crystal. Its record lists doubts.", "r²SCAN": 0.19, "HSE06": 0.29, "dielectric-dependent r²SCAN hybrid": 0.17}, {"member": "Fe", "note": "Its charge is −1 at the core and −1 in the perfect crystal. Its record lists doubts.", "r²SCAN": 0.09}, {"member": "Ni", "note": "Its charge is 0 at the core and −1 in the perfect crystal.", "r²SCAN": 0.58, "HSE06": 0.57, "dielectric-dependent r²SCAN hybrid": 0.51}, {"member": "Cu", "note": "Its charge is 0 at the core and −2 in the perfect crystal.", "HSE06": 0.81, "dielectric-dependent r²SCAN hybrid": 0.73}, {"member": "Zn", "note": "Its charge is +1 at the core and −1 in the perfect crystal. Its record lists doubts.", "r²SCAN": 0.15, "HSE06": 0.26, "dielectric-dependent r²SCAN hybrid": 0.19}, {"member": "Ge", "note": "Its charge is +1 at the core and +1 in the perfect crystal. Its record lists doubts.", "r²SCAN": 0.83, "HSE06": 0.85, "dielectric-dependent r²SCAN hybrid": 0.86}, {"member": "As", "note": "Its charge is +2 at the core and +1 in the perfect crystal. Its record lists doubts.", "r²SCAN": 1.57, "HSE06": 1.7, "dielectric-dependent r²SCAN hybrid": 1.64}, {"member": "Cd", "note": "Its charge is +1 at the core and −1 in the perfect crystal. Its record lists doubts.", "r²SCAN": 0.33, "HSE06": 0.42, "dielectric-dependent r²SCAN hybrid": 0.33}, {"member": "Sn", "note": "Its charge is +1 at the core and +1 in the perfect crystal. Its record lists doubts.", "r²SCAN": 0.79, "HSE06": 0.81, "dielectric-dependent r²SCAN hybrid": 0.82}, {"member": "Au", "note": "Its charge is 0 at the core and −1 in the perfect crystal.", "r²SCAN": 1.3, "HSE06": 1.42, "dielectric-dependent r²SCAN hybrid": 1.36}]}]}